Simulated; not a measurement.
{"fragment": "NH2", "formula": "H2N", "covered_by": "(MeCp)*, 3 in the cell, or 1.7 a nm²", "abbreviations": {"MeCp": "methylcyclopentadienyl, C6H7"}, "face": "Rh(211)", "about": "Part of a network of reactions for the thermal atomic layer deposition of Rh on itself. The slab was cut from the crystal at rev-vdW-DF2's lattice (a = 3.811 Å), and is 8.4 Å thick, with its lowest 50% of atoms held. It has (111) terraces three atoms wide, between (100) steps. In rev-vdW-DF2's tests of this slab with Cl, CO and an adatom, a finer k-mesh than the energies' moved an energy of adsorption by up to 0.02 eV (1.3%), a wider cell (where the site was the same) by 0.006 eV (0.4%), and more held layers by 0.03 eV (1.7%), where the percentages are of those energies' mean size. The clean slab has no moment in rev-vdW-DF2, but r²SCAN+rVV10 has a magnetic state that is 2 meV an atom lower, which isn't used.", "method": "Plane-wave PAW DFT in our DFT code. rev-vdW-DF2 made the structures and vibrations, from starts that learned potentials proposed, and r²SCAN+rVV10, optB88-vdW and RPBE are single points on those structures. optB88-vdW is close kin to rev-vdW-DF2, so their agreement shows little. RPBE has no dispersion, so it binds large fragments too weakly, to the slab and to each other. A star marks what is adsorbed. Energies are electronic, with no zero-point energy unless they say so. PET-MAD ran with D3 dispersion. The slab is Rh120, with its lowest 60 atoms held, in a cell of 1.78 nm² by 25 Å, with a dipole correction. Its k-mesh is 2×2 shifted for structures and 2×2 shifted for energies, which are extrapolated from a Gaussian smearing of 0.2 eV. Each energy had a search for lower electronic states. rev-vdW-DF2's also tested for a magnet, and the other methods have spin only where it found one. In a bond or a structure the slab's atoms are marked (s) and the layer's (l), and z is from the slab's highest atom under the layer alone. Atoms count as bonded within 1.22 times the sum of their covalent radii plus 0.1 Å, and hollows of different stacking aren't told apart. Wavenumbers are with the slab held still, so by the reduced mass the stretch of a bond to one of its atoms is too low, by up to about half where that atom is much the lighter. The layer is held still too, so the stretch of a heavy atom's bond to one of its light atoms can be several times too low. The layer's copies are spectators, and whatever the equation names is added to them. Every structure has that same count, which stay whole on the slab but are arranged anew, and its energy is taken against the layer alone, as its own search arranged it, which needn't be the lowest way. What is added can squeeze the spectators into the rest of a small cell, which can cost more than on a wide face at this coverage. Only a metal atom that is added, bare or in a complex, may bond to spectators, and not if one of its ligands is their like. Any other bond to one counts as another species, and so as another step. Whether such a layer would form, or last at a process's temperature, isn't tested here.", "the_layer_alone_in_rev-vdW-DF2": {"copies_by_their_bonds": {"C to 1 Rh (×5)": 3}}, "known_errors": ["Against 9 binding energies of H, O and small molecules on Ru, Rh and Ir, derived from measurements, the mean absolute error was 0.33 eV (29% of the mean size) in rev-vdW-DF2, 0.49 (43%) in r²SCAN+rVV10, 0.33 (29%) in optB88-vdW and 0.29 (25%) in RPBE. In rev-vdW-DF2, all of them were too strong. RPBE's error is mostly that of NH₃ and two alkanes, which it binds too weakly or not at all. In rev-vdW-DF2, 7 differences between them of over 0.2 eV (0.61 on average) were 25% off, and 100% had the right sign. So rev-vdW-DF2 missed our pass mark (0.2 eV and 25%, with differences under 50% off and 85% right in sign). Trends between faces are barely tested. No measured case had a halogen, a precursor or a large ligand, or was on Mo or a compound.", "That check is of clean faces. Among spectators only two values were checked, water's binding among O on Ru and CO's barrier to burning among O on Rh (with 0.44 of a layer, against the measured 0.5), and the mean absolute error was 0.18 eV (20% of the mean size) in rev-vdW-DF2, 0.33 (37%) in r²SCAN+rVV10, 0.18 (21%) in optB88-vdW and 0.27 (30%) in RPBE. These are too few for a pass.", "A lower arrangement may exist. A fragment that is no step's reactant has seldom had such a start.", "Of 161 random states and tops on covered faces, a search twice as long from another seed found one lower by over 0.1 eV for 29 (18%), by 1.12 eV at most, and only a higher one for 25. It found one for 1 of the 2 that had none.", "In 14 random cases with no spin in the narrower cells, VASP's r²SCAN+rVV10 gave the saddles' heights over their two ends within 0.008 eV of this program's on average (1.0% of their mean size), and 0.04 eV at worst."], "search": "The learned potential PET-MAD relaxed 66 starts, and then 32 changes to the lowest. Some were set aside, as a spectator broke up (4 starts); it bonded to a spectator (1 start). Another learned potential relaxed the lowest again. DFT relaxed 4 of the proposed structures.", "reaction": "NH3(g) → NH2* + 0.5 H2(g)", "its_energy_eV": {"covered": {"rev-vdW-DF2": -0.92, "r²SCAN+rVV10": -1.0, "optB88-vdW": -0.94, "RPBE": -0.48, "range": "0.52 eV, 62% of their mean size (0.08 eV without RPBE)", "signs": "agree"}, "clean": {"rev-vdW-DF2": -0.99, "r²SCAN+rVV10": -1.08, "optB88-vdW": -1.0, "RPBE": -0.52}}, "rise_from_the_clean_face_eV": {"rev-vdW-DF2": 0.07, "r²SCAN+rVV10": 0.07, "optB88-vdW": 0.06, "RPBE": 0.04, "range": "0.03 eV, of values near zero (0.01 eV without RPBE)", "signs": "agree"}, "in_rev-vdW-DF2": {"bonded": "N to 2 Rh", "bonded_on_the_clean_face": "N to 2 Rh", "bonds_to_the_slab_Å": {"N1–Rh(s)": [2.05, 2.06]}, "own_bonds_Å": {"N1–H2": 1.02, "N1–H3": 1.02}, "bader_charge_e": -0.28, "bader_charges_e": {"N1": -1.0, "H2": 0.36, "H3": 0.36}, "work_function_eV": {"the_layer_alone": 4.05, "with_it": 3.88}, "wavenumbers_cm-1": "76 341 471 612 673 702 1468 3346 3442", "to_the_nearest_spectators_Å": ["H3–H(l) 2.48", "H2–H(l) 3.27", "H2–H(l) 4.58"], "structure_Å": "N1 0.00 0.00 1.48; H2 0.95 0.19 1.82; H3 -0.62 -0.16 2.28; Rh(s) -0.67 1.23 -0.03; Rh(s) -0.14 -1.39 -0.02; H(l) -2.00 1.88 2.55; H(l) 3.48 -1.89 1.77; H(l) 1.91 4.66 1.60"}, "notes": ["Some of the clean face's values are from a cell of another width."], "run_times": ["a search for a fragment's layers with the learned potential PET-MAD (250 atoms): 10,582 s on 16 vCPUs (AMD EPYC).", "anneals by molecular dynamics, and relaxations with a learned potential, and not DFT (159 atoms): 96 s on one shared H100.", "relaxations with a learned potential, and not DFT, 2 runs (159 to 162 atoms): 2 s each on one shared H100.", "rev-vdW-DF2 relaxation of a slab in our DFT code, 9 runs (159 to 162 atoms): 310 to 1,196 s each on 16 vCPUs (AMD EPYC, Intel Xeon).", "rev-vdW-DF2 single point on a slab in our DFT code, with a search for lower electronic states, 4 runs (159 to 162 atoms): 113 to 1,054 s each on 16 vCPUs (AMD EPYC, Intel Xeon).", "a search for a fragment's poses with the learned potential PET-MAD (123 atoms): 302 s on 16 vCPUs (Intel Xeon).", "a search for a fragment's poses among spectators with the learned potential PET-MAD (162 atoms): 481 s on 16 vCPUs (AMD EPYC).", "r²SCAN+rVV10 single point on a slab in our DFT code, with a search for lower electronic states, 2 runs (159 to 162 atoms): 517 to 660 s each on 16 vCPUs (Intel Xeon).", "optB88-vdW single point on a slab in our DFT code, with a search for lower electronic states, 2 runs (159 to 162 atoms): 123 to 141 s each on 16 vCPUs (AMD EPYC, Intel Xeon).", "RPBE single point on a slab in our DFT code, with a search for lower electronic states, 2 runs (159 to 162 atoms): 114 to 156 s each on 16 vCPUs (Intel Xeon).", "rev-vdW-DF2 force constants of an adsorbate by finite differences in our DFT code (162 atoms): 1,116 s on 16 vCPUs (AMD EPYC)."]}